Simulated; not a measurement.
{"formula": "Y4N2Se2S", "space_group": "C2/m", "property": "lattice thermal conductivity", "of": {"temperature_K": 600}, "method": {"name": "the phonons' Boltzmann equation with three-phonon, four-phonon and isotope scattering, and wave-like tunnelling between branches, on forces from r²SCAN", "program": "The DFT code, phono3py 4.13 and FourPhonon 1.3, with our own scripts for the force constants", "known_error": "In our test of r²SCAN near 300 K on 44 crystals that are bonded in three dimensions, it lay typically 13% above single crystals' measured values and 50% above polycrystals', and one in ten was off by a factor of 2."}, "notes": ["The crystal is taken as perfectly ordered, and any mixing of its elements on one kind of site, as in a solid solution, would usually lower the conductivity, and greatly if their masses differ widely.", "The conductivity is a mean over directions, for the perfect lattice as it is at 0 K, whether or not that survives to this temperature.", "The force constants were fitted to the forces in 158 randomly displaced supercells, with Born charges found by perturbation theory with r²SCAN.", "The strongest bonds set the cubic forces' share, which says little of a loosely held atom.", "The carriers' medians are weighted by the heat that each mode carries, and that of the free path needn't be the product of the other two. These medians follow whichever modes still carry the heat, so more scattering can raise them.", "Branches are counted from the lowest at each wavevector.", "The phonons' mesh has 1,050 wavevectors, and a listed mode's share of the heat is that of all its equivalent wavevectors together. The modes nearest Γ also stand for the longer waves that the mesh misses, so their shares, and those of the lowest frequencies, depend on the mesh.", "Tunnelling between branches is in the conductivity, and is left out of the shares of the heat and of the medians.", "An element's sites are numbered in the order in which the structure lists them.", "Wavevectors q are in the reciprocal axes of the conventional cell.", "The remaining notes are on the crystal's structure and ground state.", "The gap in r²SCAN is typically 20 to 30% too narrow, by our tests."], "structure": {"cell": {"a": 13.254, "b": 3.905, "c": 10.077, "beta": 129.8}, "sites": [["Y", "4i", 0.241, 0, 0.3561], ["Y", "4i", 0.4415, 0, 0.1438], ["N", "4i", 0.3531, 0, 0.6403], ["Se", "4i", 0.165, 0, 0.7725], ["S", "2a", 0, 0, 0]], "relaxed_in": "r²SCAN", "starting_structure": "a calculated one, made by putting other elements into a structure from the Materials Project or the Crystallography Open Database and relaxing it with the learned potential PET-OMat"}, "values": {"conductivity_W_per_m_K": 3.1, "conductivity_by_axis_W_per_m_K": {"a": 2.8, "b": 4.2, "c": 2.6}, "principal_conductivities_W_per_m_K": [2.2, 2.8, 4.2], "isotopically_pure_conductivity_W_per_m_K": 3.1, "conductivity_in_100_nm_grains_W_per_m_K": 2.3, "conductivity_by_axis_within_one_100_nm_grain_W_per_m_K": {"a": 2.0, "b": 3.3, "c": 1.9}, "frequency_below_which_heat_is_carried_in_100_nm_grains_cm-1": {"50%": 79, "90%": 221}, "percent_of_heat_by_the_lowest_three_branches_in_100_nm_grains": 55, "lattice_thermal_diffusivity_mm2_per_s": 1.7, "isochoric_heat_capacity_MJ_per_m3_K": 1.79, "heat_carriers": {"median_free_path_nm": 16, "median_speed_km_per_s": 2.7, "median_lifetime_ps": 5.4, "percent_of_heat_capacity_that_carries_half_the_heat": 1.6}, "frequency_below_which_heat_is_carried_cm-1": {"50%": 61, "90%": 182}, "percent_of_heat_by_frequency_cm-1": {"0 to 50": 41, "50 to 100": 28, "100 to 150": 18, "150 to 200": 4, "200 to 250": 2, "250 to 300": 1, "300 to 350": 0, "350 to 400": 1, "over 400": 5}, "percent_of_heat_by_branch": {"1": 24, "2": 23, "3": 18, "4": 3, "5": 3, "6": 4, "7 to 27": 24}, "modes_that_carry_the_most_heat": [{"branch": 2, "at": "q = (1/5, 1/15, −1/7)", "equivalent_wavevectors": 4, "frequency_cm-1": 24, "speed_km_per_s": 3.0, "lifetime_ps": 97, "percent_of_heat": 3.7}, {"branch": 1, "at": "q = (1/5, 0, −1/7)", "equivalent_wavevectors": 2, "frequency_cm-1": 13, "speed_km_per_s": 2.8, "lifetime_ps": 120, "percent_of_heat": 2.1}, {"branch": 1, "at": "q = (0, 1/15, 0)", "equivalent_wavevectors": 2, "frequency_cm-1": 17, "speed_km_per_s": 3.0, "lifetime_ps": 88, "percent_of_heat": 2.1}, {"branch": 3, "at": "q = (1/5, 0, −1/7)", "equivalent_wavevectors": 2, "frequency_cm-1": 30, "speed_km_per_s": 5.5, "lifetime_ps": 28, "percent_of_heat": 1.9}, {"branch": 1, "at": "q = (1/5, 1/15, −1/7)", "equivalent_wavevectors": 4, "frequency_cm-1": 22, "speed_km_per_s": 2.8, "lifetime_ps": 50, "percent_of_heat": 1.6}, {"branch": 3, "at": "q = (0, 1/15, 0)", "equivalent_wavevectors": 2, "frequency_cm-1": 33, "speed_km_per_s": 5.7, "lifetime_ps": 18, "percent_of_heat": 1.5}, {"branch": 3, "at": "q = (0, 0, 1/7)", "equivalent_wavevectors": 2, "frequency_cm-1": 31, "speed_km_per_s": 4.9, "lifetime_ps": 22, "percent_of_heat": 1.3}, {"branch": 3, "at": "q = (1/5, 1/15, 0)", "equivalent_wavevectors": 4, "frequency_cm-1": 45, "speed_km_per_s": 5.2, "lifetime_ps": 10, "percent_of_heat": 1.2}], "heat_capacity_weighted_anharmonic_linewidth_percent_of_frequency": 2.5, "cubic_forces_at_classical_thermal_displacements_percent_of_harmonic": 21, "four_phonon_percent_of_heat_carrying_phonons_scattering": 13, "tunnelling_percent_of_conductivity": 6}, "ground_state": {"method": "r²SCAN", "program": "dft", "energy_above_hull_meV_per_atom": 0, "magnetic_order": "none"}, "notes_on_the_results": {"notes": ["The direction of the lowest principal value lies 18° from the normal to a and b.", "The conductivity would be 17% higher without four-phonon scattering, and 1% lower in the relaxation-time approximation.", "Our own correction for the longest sound waves, which phono3py's mesh samples poorly, gives 10% of the conductivity.", "The grains' walls are taken to scatter every phonon. The conductivity in grains includes 0.18 W/(m K) of tunnelling, which was calculated again with the walls' scattering added to the modes' widths. The values by axis within one grain include tunnelling.", "Tunnelling isn't calculated again for the mean values without four-phonon scattering and with one isotope of each element, but is held at 0.18 W/(m K).", "By the fitted force constants, the lowest optical mode at Γ is 85 cm⁻¹, with 68% of its kinetic energy on Se and 28% on Y (21% on Y1); and the lowest mode of the waves that double the cell, at q = (0, 0, 1/2), is 45 cm⁻¹, moving the atoms mostly along a, with 57% of its kinetic energy on Y (36% on Y2 and 21% on Y1) and 31% on Se. A mode can be low because its atoms are heavy, so these shares needn't show which atom is held most loosely.", "A separate calculation of its harmonic spectrum, by frozen waves, found no imaginary mode at its own wavevectors."]}, "run_times": {"this_property": ["Drawing of randomly displaced supercells: 1 s on 4 vCPUs (AMD EPYC).", "r²SCAN single point, 96 runs: from 6 s (36 atoms, 10 k-points) to 26 s (45 atoms, 3×3×3 k-mesh) on 16 vCPUs (AMD EPYC), summing to 18 min.", "r²SCAN single point, 66 runs: from 15 s (27 atoms, 2×2×2 k-mesh) to 28 s (36 atoms, 2×2×2 k-mesh) on 4 vCPUs (AMD EPYC), summing to 24 min.", "r²SCAN DFPT permittivity and Born charges with their ground state (9 atoms, 81 k-points, further k-points of its own for the field's response): 17 s on 16 vCPUs (AMD EPYC).", "phono3py and FourPhonon, phonon Boltzmann transport with three-phonon scattering and randomly sampled four-phonon processes, after a fit of force constants to given forces (9 atoms, 1,050 three-phonon q-points): 4.4 min on 16 vCPUs (Intel Xeon).", "Together these used 7.6 vCPU-hours."]}}